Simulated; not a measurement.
{"formula": "MgCdTe2", "space_group": "R3m", "property": "a calculation that gave no result", "of": {"calculation": "a switching path"}, "method": {"name": "a switching path, for the crystal as relaxed in r²SCAN+rVV10", "program": "The DFT code for the ground state"}, "notes": ["The remaining notes are on the crystal's structure and ground state.", "The gap in r²SCAN+rVV10 is typically 20 to 30% too narrow, by our tests.", "With spin–orbit coupling a gap in r²SCAN+rVV10 is usually too narrow, so it needn't be nearer the real one than the gap without."], "structure": {"cell": {"a": 4.585, "c": 22.399}, "sites": [["Mg", "3a", 0, 0, 0], ["Cd", "3a", 0, 0, 0.4986], ["Te", "3a", 0, 0, 0.3725], ["Te", "3a", 0, 0, 0.8755]], "relaxed_in": "r²SCAN+rVV10", "starting_structure": "a calculated one from the Alexandria database"}, "ground_state": {"method": "r²SCAN+rVV10", "program": "dft", "energy_above_hull_meV_per_atom": 2, "magnetic_order": "none"}, "notes_on_the_results": {"notes": ["The polarisation would be the change from a reference, a non-polar structure halfway to the reversed crystal, and each one that DFT was given couldn't be relaxed, or changed too far as it relaxed. The search found only far references, which take a large shear, or a shift of over 1.2 Å for some atom or 0.56 Å as a root mean square. A real crystal may well not switch by so long a route."]}, "run_times": {"this_calculation": ["The learned potential PET-OMat, screening of polarisation-switching paths (4 atoms, 2 paths): 12 s on 4 vCPUs (AMD EPYC).", "r²SCAN+rVV10 relaxation, 3 runs (4 atoms): from 11 s (196 k-points, 7 steps) to 18 s (64 k-points, 13 steps) on 4 vCPUs (AMD EPYC), summing to 45 s.", "r²SCAN+rVV10 relaxation, 3 runs (4 atoms): from 9 s (405 k-points, 5 steps) to 21 s (1,944 k-points, 4 steps) on 16 vCPUs (AMD EPYC), summing to 41 s.", "Together these used 15 vCPU-minutes."]}}